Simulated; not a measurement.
{"film": "amorphous Ga–Zn oxide (Ga:Zn = 2:1)", "defect": "one H in an oxygen vacancy", "method": "Plane-wave PAW DFT in VASP 6.6.1, with the potentials In_d, Ga_d_GW, Zn, O and H, at 450 eV, in a periodic amorphous cell of about 72 metal atoms, made self-consistent at the one k-point (¼, ¼, ¼). Each run begins with a rough one in PBEsol, which in a charged cell gives a BRMIX warning, as it starts from neutral atoms. Every run is a single point at a structure that r²SCAN relaxed in our DFT code, in a cell that a learned potential had quenched. A defect's structure is a minimum from a search about one site. It needn't be the lowest there, nor its charge the stable one. The cell has one defect for about 100 O, and a uniform background cancels any charge. Its O are matched to the perfect film's by the least movement, which also names any vacant site, and a distance from the defect is from the nearest of that site and its H. r²SCAN and LAK are meta-GGAs, and HSE06 is a screened hybrid. A quadrupole coupling, as NMR sees it, is C_Q = eQV_zz/h, where V_zz is the largest principal value in size of the electric field gradient at the nucleus, with the atoms at rest and no spin. η is that tensor's asymmetry, from 0 to 1, and near 1 the sign of C_Q means little. Q is 2.85783 for ²H, −25.58 for ¹⁷O, 772 for ¹¹⁵In, 107 for ⁷¹Ga and 122 for ⁶⁷Zn, in mb (Pyykkö, Mol. Phys. 116, 1328, 2018), the last good to 8%. The cores are frozen, so their polarisation is left out. The atoms described are any H, any hydroxyl's O, the nearest metal to any H on metal and, where electrons are trapped, the nearby metal or pair of metals whose spheres gain most s electrons in r²SCAN. Beside an H, those must also match the metals that hold the electrons in our DFT code. If that leaves no O or no metal, the most changed one is added, which is that within 4 Å whose 1s level the defect moves most, up or down. In, Ga and Zn count as bonded to O within 2.65, 2.35 and 2.5 Å, and to H within 2.45, 2.2 and 2.25, and H to O within 1.3.", "film's_making": "The film is modelled by 8 cubic, periodic and stoichiometric cells of 168 atoms, with no surface and no hydrogen of their own. A learned potential cooled each from a melt, at 10 K/ps from 1,900 to 700 K, at no pressure. r²SCAN relaxed the cells to zero pressure, though a cube keeps a shear stress of about 1 GPa, and aged them: it put a vacancy (neutral, and +2) or a proton at each O, or a hydride beside each metal atom, relaxed, undid that and relaxed again, and kept any form that was over 0.04 eV lower with no O–O or metal–metal bond. A wider search can still find lower ones. A sputtered or ALD film isn't made so, and its structure may differ.", "known_errors": "Against PySCF's r²SCAN with all electrons in 11 small molecules, the gradients at In, Ga and Zn were on average 10 to 12% too small with the usual potentials, and 2 to 4% with semicore ones, which free the next s and p shells. With either they were about 4% too small at O, and 3% too large at H. In four cells of amorphous InGaZnO₄, semicore potentials raised In's by 10%, Ga's by 9% and Zn's by 4%. No value here is corrected for that. In five defects' cells with the usual potentials, a cutoff of 600 eV or four k-points moved an element's in r²SCAN by under 1% on average. No larger cell was tried, and no second code has repeated a film.", "lab_check": "Against seven measured couplings of Zn, Ga and O in crystalline oxides and hydroxides, r²SCAN's median miss was 20%, which misses our bar of 15%, LAK's 20% and HSE06's 18%. r²SCAN's were 20 to 26% too small at three Ga, 43% at the one Zn, and up to 17% too large at three O. With semicore potentials, which we tried afterwards, its median miss was 18%. We found none at In or H, or in a film.", "series": "Quadrupole couplings: single H atoms in oxygen vacancies in amorphous Ga–Zn oxide (Ga:Zn = 2:1)", "cell": {"name": "cell 2, site 126, from a later search", "atoms_with_no_defect": "Ga48 Zn24 O96", "side_Å": 12.77, "film's_density_g/cm³": 5.08}, "charge": "−1", "hydrogen_is": "H on metal", "metals_about_the_vacant_site_in_the_perfect_film": "Ga2Zn2", "atoms_within_4_Å_of_the_defect_or_described_below,_by_their_numbers_in_this_cell,_xyz_in_Å": "the vacant site: 0.04 -0.40 -1.06; H 167: 0.00 0.00 0.00; Zn 54: 1.50 -0.68 0.40; Ga 24: -0.81 1.55 -0.04; Ga 8: -0.45 -1.85 -1.94; Zn 63: 1.38 -0.26 -2.68; O 136: 0.51 2.15 1.14; O 83: -0.44 2.08 -1.76; O 144: -1.81 -2.16 -0.44; O 122: -2.53 0.73 0.07; O 127: 2.69 -0.84 -1.20; O 121: 0.76 -2.06 1.59; O 131: 0.64 -3.24 -1.18; Ga 20: -2.77 -0.99 0.60; O 106: 2.91 0.55 1.16; Ga 0: 2.27 2.31 0.82; Ga 19: -0.48 -1.76 2.98; O 119: -1.50 -2.68 -3.22; O 159: -2.24 -1.28 2.38; Ga 43: 0.52 -3.58 0.59; O 82: 2.09 1.59 -3.36; O 149: -1.86 3.08 0.69; Zn 70: -0.31 2.46 2.77; Zn 71: 1.29 3.04 -2.15; O 94: 0.02 -0.27 3.89; O 139: 2.52 -1.49 -3.87", "about_this_form": ["Its H is bonded as at charge +1, and metals nearby trap the two further electrons. Except in Ga-rich films with no In, such forms nearly always lie over their site's form at +1 in HSE06, even with the Fermi level at the conduction edge.", "The film doesn't go back once this defect is undone, so its changes include a lasting rearrangement."], "nuclei": [{"nucleus": "²H of atom 167", "is": "an H on metal", "neighbours_(and_how_many_O_each_metal_has)": "Zn at 1.69 Å (3 O), Ga at 1.75 Å (4 O); nearest O at 2.48 and 2.64 Å", "C_Q_MHz": {"r²SCAN": 0.07, "LAK": 0.072, "HSE06": 0.073}, "η": {"r²SCAN": 0.23, "LAK": 0.23, "HSE06": 0.23}}, {"nucleus": "¹⁷O of atom 119", "is": "the most changed O within 4 Å", "neighbours_(and_how_many_O_each_metal_has)": "Ga at 1.85 Å (3 O), Ga at 1.92 Å (5 O), Ga at 1.99 Å (5 O)", "from_the_defect_Å": 3.5, "in_the_perfect_film": "Ga at 1.82 Å (4 O), Ga at 1.98 Å (5 O), Zn at 2.05 Å (4 O), Ga at 2.25 Å (5 O)", "moved_from_there_Å": 0.24, "in_the_perfect_film_in_r²SCAN": {"C_Q_MHz": -3.51, "η": 0.77}, "C_Q_MHz": {"r²SCAN": 3.48, "LAK": 3.29, "HSE06": 3.61}, "η": {"r²SCAN": 0.61, "LAK": 0.6, "HSE06": 0.61}}, {"nucleus": "⁶⁷Zn of atom 54", "is": "the nearest metal to an H on metal", "neighbours": "O at 1.97, 2.00 and 2.02 Å; H at 1.69 Å; nearest metal Zn at 2.91 Å", "from_the_defect_Å": 1.69, "in_the_perfect_film": "O at 2.01, 2.02, 2.02 and 2.04 Å; nearest metal Zn at 2.89 Å", "moved_from_there_Å": 0.19, "in_the_perfect_film_in_r²SCAN": {"C_Q_MHz": 26.3, "η": 0.17}, "C_Q_MHz": {"r²SCAN": -15.9, "LAK": -16.0, "HSE06": -16.4}, "η": {"r²SCAN": 0.64, "LAK": 0.65, "HSE06": 0.63}}, {"nucleus": "⁷¹Ga of atom 8", "is": "a metal with a share of the trapped electrons", "neighbours": "O at 1.85, 1.93 and 2.05 Å; nearest metal Zn at 2.54 Å", "from_the_defect_Å": 1.77, "in_the_perfect_film": "O at 1.82, 1.83, 1.85 and 1.87 Å; nearest metal Ga at 3.00 Å", "moved_from_there_Å": 0.5, "s_electrons_gained_in_r²SCAN": 0.12, "in_the_perfect_film_in_r²SCAN": {"C_Q_MHz": -16.5, "η": 0.73}, "C_Q_MHz": {"r²SCAN": 29.2, "LAK": 29.9, "HSE06": 30.0}, "η": {"r²SCAN": 0.81, "LAK": 0.84, "HSE06": 0.82}}, {"nucleus": "⁶⁷Zn of atom 63", "is": "a metal with a share of the trapped electrons", "neighbours": "O at 2.05, 2.05 and 2.09 Å; nearest metal Ga at 2.54 Å", "from_the_defect_Å": 2.11, "in_the_perfect_film": "O at 1.91, 1.98, 2.05, 2.06 and 2.49 Å; nearest metal Ga at 2.87 Å", "moved_from_there_Å": 0.43, "s_electrons_gained_in_r²SCAN": 0.07, "in_the_perfect_film_in_r²SCAN": {"C_Q_MHz": -28.1, "η": 0.52}, "C_Q_MHz": {"r²SCAN": -12.4, "LAK": -13.5, "HSE06": -13.5}, "η": {"r²SCAN": 0.49, "LAK": 0.48, "HSE06": 0.46}}], "other_atoms_within_4_Å": {"columns": "the atom (and its neighbours), its distance from the defect in Å, C_Q in MHz in the perfect film in r²SCAN, the same here in r²SCAN, LAK and HSE06, and η here in r²SCAN", "rows": ["Ga 24 (4 O and 1 H, was 4 O) 1.75 -16.0 6.6 6.6 7.2 0.77", "O 136 (Ga2Zn) 2.48 4.46 5.43 5.05 5.60 0.35", "O 83 (Ga2Zn) 2.62 6.24 4.84 4.59 4.96 0.20", "O 144 (Ga3) 2.63 5.77 6.09 5.77 6.25 0.08", "O 122 (Ga3) 2.64 5.78 5.24 4.78 5.48 0.33", "O 127 (GaZn3) 2.68 3.30 3.90 3.63 4.06 0.57", "O 121 (Ga2Zn) 2.72 5.41 5.15 4.79 5.32 0.40", "O 131 (Ga2Zn) 2.91 5.36 5.80 5.46 5.97 0.52", "Ga 20 (4 O) 3.00 -8.1 10.7 10.8 11.2 0.44", "O 106 (Ga2Zn2) 3.18 2.58 2.26 2.15 2.36 0.87", "Ga 0 (4 O) 3.34 27.8 22.0 22.0 22.9 0.34", "Ga 19 (4 O) 3.49 -15.0 -18.3 -18.4 -19.3 0.50", "O 159 (Ga3) 3.51 6.29 6.33 5.96 6.54 0.11", "Ga 43 (4 O) 3.61 17.5 22.6 22.6 23.6 0.12", "O 82 (GaZn3) 3.66 -4.36 -4.07 -3.88 -4.20 0.49", "O 149 (Ga3, was Ga2Zn) 3.67 3.84 -3.52 -3.39 -3.61 0.76", "Zn 70 (3 O, was 4 O) 3.72 28.4 56.3 57.1 56.8 0.12", "Zn 71 (4 O) 3.82 8.4 9.0 9.3 9.3 0.50", "O 94 (GaZn2) 3.90 5.78 -4.44 -4.12 -4.64 0.79", "O 139 (Ga2Zn) 3.90 -5.07 4.92 4.55 5.13 0.88"]}, "run_times": ["r²SCAN ground state, with core levels and field gradients, in VASP, 2 runs (168 atoms): 451 to 581 s each on 16 vCPUs (AMD EPYC, Intel Xeon).", "LAK ground state, with core levels and field gradients, in VASP (168 atoms): 793 s on 16 vCPUs (AMD EPYC).", "HSE06 ground state, with core levels and field gradients, in VASP (168 atoms): 2,946 s on 16 vCPUs (Intel Xeon)."]}